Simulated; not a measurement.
{"formula": "ScAuIn", "space_group": "P6_3/mmc", "property": "relaxed structure and formation energy", "method": {"name": "r²SCAN", "program": "our DFT code", "known_error": "On alloys and other crystals with few anions or none in our tests, it missed measured formation enthalpies by 0.05 eV per atom and volumes by 1.5% on average. Its competing phases and elements may have used any of our builds. Put on one zero, their energies agreed within 0.13 meV per atom in nine of ten, but about one magnetic run in fifty ended in another state."}, "notes": ["A learned potential took the relaxation's first steps, and DFT finished it. No distortion of lower symmetry was looked for, except any that an order of spins or orbitals brings, so the crystal may be unstable against one.", "The values with spin–orbit coupling rest on a further run, with no atom moved. All the others leave it out. In our tests on six compounds, our DFT code and VASP differed by 0.01 eV per atom on average in the coupling's effect on the formation energy.", "The hull is built from a list of measured and predicted phases of these elements, in the same method. Most of those were relaxed by a learned potential and then loosely by DFT, which in a few left the potential's cell as it was.", "In our tests the cohesive energies of 22 transition metals missed by 0.4 eV per atom on average, and a compound carries its elements' errors in proportion.", "The states at the Fermi level are averaged over about 0.1 eV.", "The formation energy is relative to hcp Sc (ferromagnetic in r²SCAN, unlike the real metal; the moments lower that metal by about 40 meV per Sc atom), fcc Au and tetragonal In."], "values": {"formation_energy_eV_per_atom": -0.693, "energy_above_hull_meV_per_atom": 55, "cohesive_energy_eV_per_atom": 3.98, "band_gap_eV": 0.0, "states_at_fermi_level_per_eV_per_atom": 0.45, "unenhanced_sommerfeld_coefficient_mJ_per_K2_per_mol_of_atoms": 1.07, "density_g_per_cm3": 9.79, "volume_Å3_per_atom": 20.16, "magnetic_order": "none", "formation_energy_with_spin_orbit_eV_per_atom": -0.71, "band_gap_with_spin_orbit_eV": 0.0, "states_at_fermi_level_with_spin_orbit_per_eV_per_atom": 0.45, "dimensions_of_bonding": 3, "is_polar": false, "nearest_neighbours_Å": {"Sc–Au": 2.78, "In–In": 3.02}, "neighbours": {"Sc": "5 Au (3 at 2.78 and 2 at 3.02 Å) and 6 In at 3.16 Å", "Au": "5 Sc (3 at 2.78 and 2 at 3.02 Å) and 6 In at 3.16 Å", "In": "2 In at 3.02 Å, 6 Sc at 3.16 Å and 6 Au at 3.16 Å"}, "lowest_mixture_of_other_formulas": [{"formula": "Sc2Au2In", "space_group": "P4_2/mnm", "share_of_atoms": 0.476, "formation_energy_eV_per_atom": -0.825, "structure_is_from": "the Materials Project"}, {"formula": "Sc3Au2In3", "space_group": "P-62m", "share_of_atoms": 0.381, "formation_energy_eV_per_atom": -0.708, "structure_is_from": "OQMD"}, {"formula": "AuIn2", "space_group": "Fm-3m", "share_of_atoms": 0.143, "formation_energy_eV_per_atom": -0.312, "structure_is_from": "the Materials Project"}], "energy_above_that_mixture_meV_per_atom": 14}, "structure": {"cell": {"a": 4.81, "c": 6.038}, "sites": [["Sc", "2c", "1/3", "2/3", 0.25], ["Au", "2d", "1/3", "2/3", 0.75], ["In", "2a", 0, 0, 0]], "relaxed_in": "r²SCAN", "before_relaxation": {"source": "a calculated one from the Alexandria database", "space_group": "P6_3/mmc", "cell": {"a": 4.839, "c": 6.103}, "sites": [["Sc", "2c", "1/3", "2/3", 0.25], ["Au", "2d", "1/3", "2/3", 0.75], ["In", "2a", 0, 0, 0]]}}, "notes_on_the_results": {"notes": ["The crystal lies 55 meV per atom above another structure of this formula, one built by analogy with a form of ScAuAl, in space group P-62c. That structure has a formation energy of −0.748 eV per atom and 20.4 Å³ per atom, and is listed with 18 atoms in its primitive cell. On its own mesh of k-points, that structure's gap is zero in r²SCAN.", "No lower state came from starting with parallel or opposed spins."]}, "run_times": {"relaxation_and_ground_state": ["The learned potential PET-MAD, first guess at the structure, which DFT may not use (6 atoms): 13 s on 4 vCPUs (AMD EPYC).", "Our DFT code, r²SCAN single point, 8 runs: from 4 s (6 atoms, 100 k-points, spin-polarised) to 12 s (12 atoms, 192 k-points, spin-polarised, light settings) on 4 vCPUs (AMD EPYC), summing to 52 s.", "Our DFT code, r²SCAN single point, 3 runs (12 atoms, 192 k-points, spin-polarised, light settings): 11 to 16 s each on 16 vCPUs (Intel Xeon), summing to 41 s.", "Our DFT code, r²SCAN relaxation (6 atoms, 384 k-points, 4 steps): 6 s on 4 vCPUs (AMD EPYC).", "Our DFT code, r²SCAN single point with band energies (6 atoms, 448 k-points, bands at 162 k-points): 7 s on 4 vCPUs (AMD EPYC).", "Our DFT code, r²SCAN single point with density of states (6 atoms, 180 k-points, 1,440-point k-mesh for the density of states): 8 s on 4 vCPUs (AMD EPYC).", "Our DFT code, r²SCAN+SOC single point with density of states (6 atoms, 180 k-points, 1,440-point k-mesh for the density of states): 13 s on 16 vCPUs (Intel Xeon).", "Together these used 20 vCPU-minutes."]}}